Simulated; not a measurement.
{"formula": "Ba2CuO2Cl", "space_group": "R-3m", "property": "dielectric response", "method": {"name": "r²SCAN perturbation theory, at 0 K", "program": "dft", "known_error": "In our tests against measurements, in r²SCAN, electronic permittivities under 5, in transition metals' compounds, were typically 10% off (4 crystals), and static ones under 20 were 4% off (85, mostly measured at room temperature)."}, "notes": ["Our six compounds of Cu had electronic permittivities 15 to 38% too high.", "The indices and the reflectance, at normal incidence, hold well below the gap and above the vibrations, and the polarisability is by Clausius and Mossotti's relation. A single permittivity is a mean over directions, and the single index and the reflectance follow from the mean electronic permittivity. The principal indices are listed lowest first, and the birefringence is their spread.", "Tensors have x along a and y in the plane of a and b, and a Born tensor is that of the atom at its site's listed position, with a row for each direction of the field.", "The listed frequencies are harmonic, at Γ and transverse, with each degenerate set given once. Stability away from Γ wasn't calculated.", "The remaining notes are on the crystal's structure and ground state.", "r²SCAN puts Cu's and Ag's filled d levels too high, so such a compound's gap is typically 0.8 to 1.5 eV too narrow, and can close."], "structure": {"cell": {"a": 4.282, "c": 28.382}, "sites": [["Ba", "6c", 0, 0, 0.2456], ["Cu", "3a", 0, 0, 0], ["O", "6c", 0, 0, 0.063], ["Cl", "3b", 0, 0, 0.5]], "relaxed_in": "r²SCAN", "starting_structure": "a measured one from the Crystallography Open Database"}, "values": {"static_permittivity": 8.33, "electronic_permittivity": 3.5, "ionic_permittivity": 4.84, "refractive_index": 1.87, "principal_refractive_indices": [1.803, 1.902, 1.902], "birefringence": 0.1, "reflectance_below_the_gap": 0.092, "electronic_polarisability_Å3_per_formula_unit": 16.3, "static_permittivity_tensor": [[8.9, 0, 0], [0, 8.9, 0], [0, 0, 7.21]], "electronic_permittivity_tensor": [[3.62, 0, 0], [0, 3.62, 0], [0, 0, 3.25]], "born_charges_e": [{"site": "Ba", "mean": 2.63, "tensor": [[2.86, 0, 0], [0, 2.86, 0], [0, 0, 2.17]]}, {"site": "Cu", "mean": -0.02, "tensor": [[-0.71, 0, 0], [0, -0.71, 0], [0, 0, 1.34]]}, {"site": "O", "mean": -1.94, "tensor": [[-1.89, 0, 0], [0, -1.89, 0], [0, 0, -2.05]]}, {"site": "Cl", "mean": -1.35, "tensor": [[-1.23, 0, 0], [0, -1.23, 0], [0, 0, -1.58]]}], "infrared_active_frequencies_cm-1": [106, 123, 141, 167, 299, 645], "permittivity_that_each_adds": [0.83, 1.55, 1.11, 0.08, 1.14, 0.12], "other_optical_frequencies_cm-1": [46, 113, 255, 611], "highest_polar_longitudinal_frequency_cm-1": 683}, "ground_state": {"method": "r²SCAN", "program": "dft", "energy_above_hull_meV_per_atom": 0, "magnetic_order": "none"}, "notes_on_the_results": {"notes": ["Of the 4.84 that the ions add to the mean permittivity, 1.55 comes from the vibration at 123 cm⁻¹ (kinetic energy 75% Cu and 23% Ba), 1.14 from that at 299 cm⁻¹ (91% O) and 1.11 from that at 141 cm⁻¹ (36% Cu, 32% Ba, 18% O and 14% Cl). The lowest vibration that adds 0.1 or more is at 106 cm⁻¹ (90% Cl), and adds 0.83. The polar vibrations' mean frequency, weighted by what each adds and taken over inverse squares, is 140 cm⁻¹.", "The lowest optical vibration's kinetic energy is 90% Ba, and the highest one's 69% O and 31% Cu.", "The structure's symmetry forbids piezoelectricity."]}, "run_times": {"this_property": ["r²SCAN DFPT Γ-point phonons, permittivity and Born charges with their ground state (6 atoms, 100 k-points, further k-points of its own for the field's response): 15 s on 16 vCPUs (AMD EPYC)."]}}